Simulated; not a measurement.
{"formula": "La2PN", "space_group": "P2/c", "property": "refractive index and optical absorption", "method": {"name": "r²SCAN by independent particles, moved to HSE06's gap, without excitons, local fields, phonons or spin–orbit coupling", "program": "dft", "known_error": "In our tests on 54 crystals with direct gaps over 1.2 eV, it missed the refractive index measured below the gap by 3% on average, while Abbe numbers were about a quarter too high, and absorption near the edge was often only half the measured."}, "notes": ["r²SCAN misplaces the f levels of La, so the transitions from or to them are unreliable.", "Coordinates of k are in the reciprocal axes of the conventional cell."], "values": {"refractive_index_at_long_wavelengths": 3.16, "electronic_permittivity": 10.0, "refractive_index_at_589_nm": 3.44, "refractive_index_at_589_nm_by_polarisation": {"perpendicular to the ab plane": 3.12, "along b": 3.48, "along a": 3.7}, "birefringence_at_long_wavelengths": 0.151, "birefringence_at_589_nm": 0.585, "abbe_number": null, "onset_of_direct_absorption_at_1_per_μm_eV": 0.9, "onset_above_band_gap_eV": 0.05, "onset_of_direct_absorption_at_10_per_μm_eV": 1.73, "direct_absorption_at_589_nm_per_μm": 19, "efficiency_of_an_ideal_solar_cell_0.5_μm_thick_by_direct_absorption_percent": 26.5}, "structure": {"cell": {"a": 5.98, "b": 5.947, "c": 12.394, "beta": 116.85}, "sites": [["La", "4g", 0.0976, 0.2243, 0.1046], ["La", "4g", 0.3191, 0.2343, 0.8548], ["P", "4g", 0.3831, 0.2648, 0.3752], ["N", "4g", 0.0502, 0.1707, 0.6233]], "relaxed_in": "r²SCAN", "starting_structure": "a calculated one from the Alexandria database"}, "ground_state": {"method": "r²SCAN", "program": "dft", "energy_above_hull_meV_per_atom": 100, "magnetic_order": "none"}, "notes_on_the_results": {"notes": ["Every transition is moved up by 0.22 eV, which makes the least direct gap 0.89 eV, as in HSE06. The band gap in HSE06 is 0.86 eV, and without phonons nothing is absorbed between the two.", "The transition across r²SCAN's least direct gap, at a point near k = (0, 0.1, 0), is weak: its Kane energy 2|p|²/m is 0.48 eV, as a mean over polarisations. The first transition at that point whose mean Kane energy is 1 eV or more lies 2.06 eV higher.", "Some polarisation reaches 1 per μm at 0.89 eV, and at 1.43 eV all of them do, a spread of 0.54 eV. The first polarisation lies perpendicular to the ab plane and the last at 3° from a, 85° apart.", "Up to 8 eV, the mean ε₂, smoothed by 0.1 eV, has peaks of 9.5 at 4.2 eV and 7.1 at 7.6 eV.", "Light of 589 nm lies above the direct gap, so the index there is the real part of a complex one, which we haven't tested and which can change fast with the wavelength. The mean index doesn't rise from 656 nm to 486, where it is 3.53 and 3.29, so it has no Abbe number.", "Sunlight (AM1.5G) offers 52.2 mA/cm² above the band gap of 0.86 eV, of which a film 500 nm thick on a mirror, with no reflection at its front, absorbs 50.4. With only the radiative loss of a perfect absorber with that gap, a film's efficiency would be 26.5%.", "The onsets share the error of HSE06's gap. In our tests on 27 semiconductors to which it gave under 1 eV, HSE06 missed the measured gap by 0.2 eV on average.", "The remaining notes are on the crystal's structure and ground state.", "At its size, the gap in r²SCAN is typically 20 to 40% too narrow, by our tests, and can be under half the real one."]}, "run_times": {"this_property": ["HSE06 single point with band energies (16 atoms, 48 k-points, bands at 6 k-points): 40 s on 32 vCPUs (AMD EPYC).", "r²SCAN single point with independent-particle optics (16 atoms, 90 k-points, 45-point k-mesh for the optics, 232 bands, k·p interpolation between the k-points): 39 s on 16 vCPUs (AMD EPYC).", "r²SCAN single point with independent-particle optics (16 atoms, 90 k-points, 1 k-point for the optics, 120 empty bands): 18 s on 16 vCPUs (AMD EPYC).", "Together these used 37 vCPU-minutes."]}}